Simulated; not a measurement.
{"formula": "CuC6N2H4SCl", "space_group": "Ima2", "property": "band gap", "method": {"name": "HSE06, without phonons or spin–orbit coupling, but for the values that name the coupling", "program": "dft", "known_error": "In our tests on 80 compounds of Cu or Ag, HSE06 missed the measured gap by 0.35 eV on average, and was usually too narrow."}, "notes": ["Coordinates of k are in the reciprocal axes of the conventional cell.", "The remaining notes are on the crystal's structure and ground state.", "r²SCAN binds monovalent Cu in halides too weakly against divalent Cu and the metal, by 0.3 to 0.5 eV for each Cu atom in our tests against measurement. So it makes the real CuCl, CuBr and CuI unstable, and halides with less Cu too stable."], "structure": {"cell": {"a": 12.108, "b": 3.728, "c": 15.456}, "sites": [["Cu", "4a", 0, 0, 0], ["C", "8c", 0.1323, 0.2376, 0.3085], ["C", "8c", 0.191, 0.1227, 0.8794], ["C", "8c", 0.1914, 0.0973, 0.2408], ["N", "8c", 0.1474, 0.5238, 0.4518], ["H", "8c", 0.043, 0.2559, 0.8082], ["H", "8c", 0.1472, -0.0135, 0.186], ["S", "4b", 0.25, 0.6522, 0.5137], ["Cl", "4a", 0, 0, 0.5948]], "relaxed_in": "r²SCAN+rVV10", "starting_structure": "a measured one from the Crystallography Open Database"}, "values": {"band_gap_eV": 1.69, "gap_type": "indirect", "valence_top_at": "Γ", "conduction_bottom_at": "zone-boundary point k = (0, 0, 1)", "least_direct_gap_eV": 1.73, "least_direct_gap_at": "zone-boundary point k = (0, 0, 1)", "band_gap_with_spin_orbit_eV": 1.66}, "ground_state": {"method": "r²SCAN+rVV10", "program": "dft", "energy_above_hull_meV_per_atom": 294, "band_gap_eV": 0.82, "magnetic_order": "none"}, "notes_on_the_results": {"notes": ["The gap with spin–orbit coupling is HSE06's, less the 0.03 eV that the coupling takes from the gap in r²SCAN on this structure.", "The remaining notes are on the crystal's structure and ground state.", "Its volume ends 6% smaller than in the measured structure from which it began. The calculation leaves out thermal and zero-point expansion."]}, "run_times": {"this_property": ["HSE06 single point with band energies (30 atoms, 48 k-points, bands at 4 k-points): 68 s on 16 vCPUs (AMD EPYC).", "r²SCAN single point (30 atoms, 24 k-points): 15 s on 4 vCPUs (AMD EPYC).", "r²SCAN single point (30 atoms, 144 k-points): 15 s on 16 vCPUs (AMD EPYC).", "r²SCAN single point with band energies, 2 runs (30 atoms, 81 k-points): 15 s (bands at 31 k-points) and 20 s (bands at 100 k-points) on 16 vCPUs (AMD EPYC).", "r²SCAN+SOC single point with band energies (30 atoms, 48 k-points, with a search for the band edges over many further k-points): 80 s on 16 vCPUs (AMD EPYC).", "Together these used 54 vCPU-minutes.", "Of these, the runs added for a study of the band edges with spin–orbit coupling (methods run: r²SCAN, r²SCAN+SOC) used 36 vCPU-minutes.", "A calculation may also rest on runs that weren't added for it."]}}